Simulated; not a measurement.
{"formula": "Hf2CoSb", "space_group": "P2_1/m", "property": "orbital make-up of the electronic states", "method": {"name": "r²SCAN, with Löwdin's projections of the states", "program": "our DFT code", "known_error": "In our tests on 61 crystals, our DFT code and VASP agreed within 0.05 eV on a centre and 1 point on a share nine times in ten, but another choice of orbitals often changes a share by 10 to 60% of itself, and typically moves a centre by 0.1 eV, or by 0.3 for an early metal's d and 0.7 for a metal's p."}, "notes": ["Our DFT code projects the states on free atoms' orbitals, made orthogonal by Löwdin's method, and our own script averages over energy, so counts and shares are approximate.", "A shell's centre is the mean energy of the middle 80% of its filled states, over all its element's atoms, and its marks are the means around their 10% and 90% points. Its count includes its share of the bonds, so a formally empty shell has one too.", "Energies are from the Fermi level, and states are counted down to −12 eV, or −17 for Hf 5d, Sb 5s and Sb 5p. A shell may have gaps between its marks, so its centre is a mean and needn't be a level. Weight in a distant band can pull a mark far out, and the centre too.", "Densities of states are of both spins, and are converged to about 5%, except beside narrow peaks and in dips. Those at the Fermi level are averaged over about 0.1 eV, so beside a steep edge they take in its tail.", "The rest of the states lies in shells that aren't named, such as most elements' outer s, or in no orbital, as between the atoms. Most metals' empty p shells aren't projected on, so their neighbours' counts and shares take in part of that weight.", "These states are calculated without spin–orbit coupling, which would split Hf 5d and Sb 5p.", "The remaining notes are on the crystal's structure and ground state.", "r²SCAN puts the magnetic metals Cr, Fe and Co too low in energy beside many of their compounds, so one that has been made can seem unstable, most of all where that element is among its competing phases."], "caution": "The crystal's structure or ground state is in some doubt; see the notes after the results.", "structure": {"cell": {"a": 5.605, "b": 3.745, "c": 7.705, "beta": 107.06}, "sites": [["Hf", "2e", 0.1639, 0.25, 0.4023], ["Hf", "2e", 0.7621, 0.25, 0.9484], ["Co", "2e", 0.1133, 0.25, 0.7908], ["Sb", "2e", 0.6125, 0.25, 0.2896]], "relaxed_in": "r²SCAN", "starting_structure": "a calculated one from the Alexandria database"}, "values": {"filled_shells": {"Hf 5d": {"electrons_per_atom": 3.1, "centre_eV": -2.27, "lower_mark_eV": -5.7, "upper_mark_eV": -0.5}, "Co 3d": {"electrons_per_atom": 7.8, "centre_eV": -2.11, "lower_mark_eV": -3.4, "upper_mark_eV": -1.0}, "Sb 5s": {"electrons_per_atom": 1.5, "centre_eV": -10.49, "lower_mark_eV": -11.4, "upper_mark_eV": -6.3}, "Sb 5p": {"electrons_per_atom": 3.7, "centre_eV": -3.88, "lower_mark_eV": -5.9, "upper_mark_eV": -1.2}}, "states_at_the_fermi_level_per_eV_per_atom": 0.5, "mean_states_per_eV_per_atom_in_ranges_from_the_fermi_level": {"−1.5 to 0 eV": 0.8, "−0.3 to 0 eV": 0.56, "0 to 0.3 eV": 0.48, "0 to 1.5 eV": 0.62}, "shares_at_the_fermi_level_percent": {"Hf 5d": 56, "Co 3d": 27, "Sb 5p": 7, "the rest": 10}, "states_at_the_fermi_level_per_eV_per_atom_of_its_element": {"Hf 5d": 0.56, "Co 3d": 0.54, "Sb 5s": 0.009, "Sb 5p": 0.15}}, "ground_state": {"method": "r²SCAN", "program": "our DFT code", "energy_above_hull_meV_per_atom": 102, "magnetic_order": "antiferromagnetic"}, "notes_on_the_results": {"notes": ["Within 1.5 eV of the Fermi level the density of states, per eV and atom and averaged over about 0.1 eV, is highest (1.39) at the lower end of that range. Within 1.5 eV of the Fermi level it is lowest (0.47) at +0.10 eV.", "The remaining notes are on the crystal's structure and ground state.", "Only some starts reach its moments, and DFT often gives such a metal moments that the real one lacks, so this one's may not be real."]}, "run_times": {"this_property": ["Our DFT code, r²SCAN single point with density of states (16 atoms, 180 k-points, 1,089-point k-mesh for the density of states, spin-polarised): 7.4 min on 16 vCPUs (Intel Xeon)."]}}